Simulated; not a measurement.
{"formula": "In2O(PO4)", "space_group": "P-1", "property": "point defect", "of": {"defect": "In vacancy", "site": ["In", "2i", 0.0693, 0.2878, 0.0127]}, "method": {"name": "HSE06 supercell at one k-point, with the atoms held where r²SCAN left them after a search in PBEsol, and corrected for its size", "program": "VASP 6.6.1, with our DFT code for the band gap and the permittivities, and pydefect 0.10.1 for the correction", "known_error": "This sort of defect wasn't checked systematically, but donors' levels deeper than 0.1 eV were 0.3 eV from measured ones on average, and anion vacancies' 0.5 eV; it binds localised holes less deeply than our study in r²SCAN, by up to 2 eV in the widest gaps."}, "notes": ["The remaining notes are on the crystal's structure and ground state.", "The gap in r²SCAN is typically 20 to 30% too narrow, by our tests."], "caution": "Some of these results are doubtful; see the notes after them.", "values": {"host_band_gap_eV": 3.35, "stable_charges": null, "transition_levels": [{"charges": "+3/+1", "above_valence_band_eV": null, "below_conduction_band_eV": null}, {"charges": "+1/-1", "above_valence_band_eV": null, "below_conduction_band_eV": null}, {"charges": "-1/-2", "above_valence_band_eV": null, "below_conduction_band_eV": null}, {"charges": "-2/-3", "above_valence_band_eV": null, "below_conduction_band_eV": null}]}, "structure": {"cell": {"a": 5.259, "b": 6.368, "c": 6.832, "alpha": 107.64, "beta": 109.26, "gamma": 95.76}, "sites": [["In", "2i", 0.0693, 0.2878, 0.0127], ["In", "2i", 0.3332, 0.8689, 0.7297], ["P", "2i", 0.334, 0.3195, 0.6042], ["O", "2i", 0.1014, 0.3064, 0.3896], ["O", "2i", 0.2085, 0.1752, 0.7112], ["O", "2i", 0.2559, 0.9865, 0.0359], ["O", "2i", 0.4216, 0.7674, 0.4375], ["O", "2i", 0.4434, 0.5639, 0.7749]], "relaxed_in": "r²SCAN", "starting_structure": "a measured one from the Crystallography Open Database"}, "ground_state": {"method": "r²SCAN", "program": "our DFT code", "energy_above_hull_meV_per_atom": 0, "magnetic_order": "none"}, "notes_on_the_results": {"notes": ["Charges from +3 to −3 were calculated, in a supercell of 80 atoms whose images lie 10.5 Å apart. There, at one mean-value k-point, away from Γ, VASP relaxed 22 defect structures with PBEsol, and then, with r²SCAN, the best at each charge that the defect held. A relaxation stops, often at its first step in the second functional, once it is predicted to gain under 4 meV more in the first or 8 meV in the second, and that gain is counted. One that runs out of steps may have up to 50 meV left. The size correction (after Kumagai and Oba) uses a static permittivity of 11.3 to 13.2 by axis. Of two sites it is on the one that is lowest at a charge of +1, by 1.17 eV in PBEsol. Its other charges were started only there, and on another site its levels may differ.", "VASP then ran HSE06 on seven of the defect's structures and on the perfect cell, with the atoms held. Those are the states that were stable in r²SCAN or might become so, and the hybrid hasn't tested any other charge. The valence-band top is the perfect cell's highest level, moved by r²SCAN's step from its k-point to the true top, and the gap of 3.3 eV is HSE06's by our DFT code.", "The study in r²SCAN has these doubts. At a charge of +3, but for the move of the valence-band top to HSE06's, holes are bound hardly more deeply than in the perfect crystal, if at all, and may lie on the host. So that charge isn't counted. Two or more of the vacancy's holes can bond the anions around it in many ways, and the search began from few of those. In our tests on cations' vacancies a wider one lowered some states by over 1 eV, and changed the stable charges of 25 of 38, mostly by adding a positive one low in the gap. So at the charges that hold that many holes the energy may be too high, and a stable charge or a level may be missing or wrong. By this method a hole also traps itself in the perfect crystal, by 0.92 eV, so no more than the rest of its depth binds it to the defect. Whether a charge more positive than +1 is stable isn't known, since that turns on an energy that this method can't give. The hybrid ran only on its structures, so a level beside a charge of +3 isn't settled here either.", "As the Fermi level rises through the gap, the defect's charge seems to go from +3 to +1, then −1, then −2, then −3. (+3/+1) isn't settled: at a charge of +2, its electron might trap itself in so polar a crystal, and no distortion that would trap it was calculated. Whatever that state's energy, the charges +3 and +1 cross 0.71 eV above the valence-band top and 2.63 eV below the conduction-band bottom. The charge of +1 may not be stable at all, since the state at a charge of +2 may lie lower. (+1/−1) isn't settled, and came out 1.18 eV above the valence-band top and 2.16 eV below the conduction-band bottom. It takes more than one electron at once (negative U), and there the charge 0 lies 0.15 eV higher. (−1/−2) isn't settled, and came out 2.38 eV above the valence-band top and 0.97 eV below the conduction-band bottom. (−2/−3) isn't settled, and came out 2.46 eV above the valence-band top and 0.89 eV below the conduction-band bottom.", "Counting from the valence-band top, the study from r²SCAN's energies, in the same gap, has (+3/+1) unsettled at 0.66 eV; (+1/0) unsettled at 0.93 eV; (0/−1) at 1.38 eV; (−1/−2) at 2.30 eV; (−2/−3) at 2.53 eV. That study's energy at a charge of 0 isn't plain r²SCAN's, whose self-interaction tends to spread a carrier. The trapped hole's energy is taken from its orbital, as calculated in the same structure without that carrier. Not all of that study's levels are settled.", "At a charge of +1, its 5 nearest O (at first 2.18 to 2.49 Å away) move by up to 0.6 Å outwards. At a charge of −1, its 5 nearest O (at first 2.18 to 2.49 Å away) move by 0.1 to 0.5 Å outwards. At a charge of +3, its 5 nearest O (at first 2.18 to 2.49 Å away) move by up to 0.7 Å outwards. At a charge of −2, with one unpaired electron and 65% of the atoms' spin on one In, its 5 nearest O (at first 2.18 to 2.49 Å away) move by 0.1 to 0.5 Å outwards. At a charge of −3, its 5 nearest O (at first 2.18 to 2.49 Å away) move by 0.1 to 0.5 Å outwards.", "With self-interaction taken out, the study in r²SCAN traps a hole 1.38 eV from the valence-band top, at a charge of 0. Methods can differ by half an eV or more on such a carrier, even on one structure.", "HSE06 often makes so wide a gap too narrow, by a few tenths of an eV or, in the widest, by over 2 eV, so levels may lie further from one edge or both than is given, and one just inside the true gap may be missed."]}, "run_times": {"this_property": ["Our DFT code, r²SCAN single point (16 atoms, 48 k-points): 12 s on 4 vCPUs (AMD EPYC).", "Our DFT code, HSE06 single point with band energies (16 atoms, 48 k-points, bands at 2 k-points): 2.2 min on 16 vCPUs (AMD EPYC).", "Our DFT code, r²SCAN single point with band energies (16 atoms, 120 k-points, bands at 4 k-points): 8 s on 16 vCPUs (AMD EPYC).", "Our DFT code, r²SCAN DFPT Γ-point phonons, permittivity and Born charges with their ground state (16 atoms, 80 k-points, further k-points of its own for the field's response): 50 s on 16 vCPUs (AMD EPYC).", "pydefect, finite-size charge corrections, 43 runs: 2 to 4 s each on 4 vCPUs, summing to 2.0 min.", "Its runs, timed or not, include those on the perfect crystal, and the semilocal search for the defect's structures."]}}